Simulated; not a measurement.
{"formula": "Cr2SeS2", "space_group": "Immm", "property": "magnetic ordering temperature, exchange couplings and magnons", "method": {"name": "r²SCAN fit to collinear orders' energies, with a classical Monte Carlo", "program": "The DFT code and UppASD 6.0.2", "known_error": "On insulators in our tests, it came within a quarter of the measured ordering temperature for 8 of 17, and was mostly too high."}, "notes": ["The couplings are from the energies of collinear orders, with the relaxed crystal held. 23 runs were made, in cells of up to 20 atoms. The k-meshes have 48 to 200 points.", "The magnons are from linear spin-wave theory without anisotropy.", "The Curie–Weiss temperature is much rougher than an ordering temperature, and can have the wrong sign where couplings compete.", "A coupling's neighbours are the number of such pairs that an atom of its first site has, on average.", "With the same couplings, quantum spins S would have mean-field and Curie–Weiss temperatures (S + 1)/S times as large as these classical ones.", "For Cr, Mn, Fe and Ni, r²SCAN's couplings are about 1.2 to 2.2 times too strong (judging by Alaei et al., arXiv:2504.15764). Classical spins order too low, which partly hides that in the temperature.", "The remaining notes are on the crystal's structure and ground state.", "r²SCAN can choose the wrong magnetic order, or give one to a crystal that really has none."], "caution": "Some of these results are doubtful; see the notes after them.", "structure": {"cell": {"a": 3.529, "b": 4.752, "c": 11.324}, "sites": [["Cr", "4i", 0, 0, 0.1602], ["Se", "2b", 0, 0.5, 0.5], ["S", "4j", 0.5, 0, 0.3021]], "relaxed_in": "r²SCAN", "starting_structure": "a calculated one from the Alexandria database"}, "values": {"neel_temperature_K": 396, "mean_field_temperature_K": 505, "curie_weiss_temperature_K": 264, "model_keeps_the_order": true, "magnon_bandwidth_meV": 115, "fastest_magnon_speed_km_per_s": 17, "mean_spins_with_what_they_induce_μB": {"Cr": 3.0}, "chief_couplings": [{"pair": "Cr–Cr", "distance_Å": 3.53, "neighbours": 2, "spins": "parallel", "J_meV": 9.6}, {"pair": "Cr–Cr", "distance_Å": 3.59, "neighbours": 4, "spins": "parallel", "J_meV": 13.8}, {"pair": "Cr–Cr", "distance_Å": 4.75, "neighbours": 2, "spins": "parallel", "J_meV": 12.5}, {"pair": "Cr–Cr", "distance_Å": 5.06, "neighbours": 2, "spins": "opposed", "J_meV": -15.5}]}, "ground_state": {"method": "r²SCAN", "program": "dft", "energy_above_hull_meV_per_atom": 91, "magnetic_order": "antiferromagnetic"}, "notes_on_the_results": {"notes": ["They are fitted to E = −Σ J e·e over pairs of unit vectors, so a positive J favours parallel spins. There are 7 couplings, out to 6.0 Å, which take in those of longer bonds. Of the couplings, 3 are too small to tell from none, and taken as none. The model lacks a coupling between spins two steps apart along a row of neighbours, at 7.1 Å. The fit misses the energies by 4.4 meV per spin, where those energies span 99 meV per spin. So large a misfit could hide weak couplings that matter, so the results are rough.", "All of one atom's couplings add up to: Cr +130 meV. In such a sum each counts as positive where it favours this order. In the model, parallel spins lie 31 meV per spin above this order, with the structure held.", "In the model this order is stable against every small turn, so no spiral, canting or other order lies lower. But the coupling that the model lacks, two steps along a row, can turn such an order into a spiral, and usually lowers the ordering temperature. So a spiral isn't ruled out for the crystal.", "The remaining notes are on the crystal's structure and ground state.", "Without a U, the gap in r²SCAN of a compound with moments on an open d shell can be several times too narrow."]}, "run_times": {"this_property": ["r²SCAN single point, 14 runs (spin-polarised): from 9 s (5 atoms, 200 k-points) to 17 s (10 atoms, 120 k-points) on 4 vCPUs (AMD EPYC), summing to 3.1 min.", "r²SCAN single point, 9 runs (20 atoms, spin-polarised): from 9 s (48 k-points) to 29 s (60 k-points) on 16 vCPUs (AMD EPYC), summing to 1.9 min.", "UppASD, classical Heisenberg Monte Carlo temperature scan with the model's ground state and spin waves (4 spins and 20 couplings per cell, supercells of some thousands of spins): 20 s on 16 vCPUs (AMD EPYC).", "Together these used 49 vCPU-minutes."]}}